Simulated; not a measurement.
{"material": "amorphous SiO₂/largely crystalline HfO₂ with an oxide layer of 50% B and 50% Mo", "family": "dipole layers between amorphous silica and largely crystalline hafnia", "design": {"dopant": "Mo", "codopant": "B", "share": 50}, "added_cations_1e14_per_cm2": {"B": 3.63, "Mo": 3.63}, "method": "Learned potentials made this structure. NEP89 quenched the two films, and PET-MAD relaxed them, and then, with every mass set to 25 u, melted the middle of the stack at 5000 K, held it at 3200 K for 4.5 ps, cooled it to 1400 K in 9 ps and then to 100 K, and relaxed it. r²SCAN at 500 eV (PAW, Γ point, dipole correction) then relaxed it for up to 12 steps, towards 0.12 eV/Å. Atoms tagged 0 stayed where the potentials put them, and those tagged 2 moved as one body. The undoped stacks' and crystalline oxides' values were calculated beforehand in the DFT code, with the same PAW files. A threshold shift is the vacuum step of a blank, which is the same stack with a layer of HfO₂, less this stack's.", "check_against_measurements": "This method missed its check: for six elements, differences between mean shifts were 0.32 V off, where 0.25 was allowed and predicting no change gives 0.44. That supports a large change's direction, and not its size. The other quantities are unchecked. No measured shift was compared for B. No measured shift was compared for Mo.", "limits": "There is no silicon channel, gate metal or fixed charge, and the layer was put at the interface by hand. The potentials have no explicit long-range electrostatics. PET-MAD's energies favour large dipoles more than r²SCAN's do, so it probably exaggerates differences between layers. The slab's free faces can set its gap. The melt's height is fixed by an assumed volume for each oxide, which the added thickness mostly repeats.", "note": "This is one small glass. Its step scatters from glass to glass by 0.6 to 1.2 V, depending on the layer, so only the mean of many is a prediction. A state's shares are as the DFT code divides it among the atoms, and another division would give other shares.", "zero_of_the_shifts": "The blank only adds HfO₂ to HfO₂, which should shift nothing, yet its vacuum step lies 0.26 ± 0.05 V from that of the stack with no layer, for an unknown cause. So the zero of these shifts is unsure by about that much, and those from the blank were mostly more negative than the measured ones. This layer's mean shift is negative from the blank and positive from the stack with no layer, so the calculation doesn't show which way it moves a threshold.", "threshold_shift_of_all_cells_V": {"mean": -0.224, "standard_error": 0.072, "cells": 122, "mean_from_the_stack_with_no_layer": 0.048}, "r2SCAN": {"vacuum_step_hafnia_less_silica_eV": -1.528, "slab_gap_eV": 1.933, "highest_filled_state_shares": {"Si": 0.0, "O": 0.95, "Hf": 0.05, "B": 0.0, "Mo": 0.0}, "lowest_empty_state_shares": {"Si": 0.0, "O": 0.37, "Hf": 0.04, "B": 0.0, "Mo": 0.58}, "threshold_shift_V": 0.368, "largest_force_left_eV_per_angstrom": 0.105, "dopants": {"B": {"effective_coordination_number": 2.98, "oxygen_bond_angstrom": 1.372, "share_of_its_oxygens_on_Si": 0.25, "share_of_its_oxygens_on_Hf": 0.75}, "Mo": {"effective_coordination_number": 4.26, "oxygen_bond_angstrom": 1.807, "share_of_its_oxygens_on_Si": 0.12, "share_of_its_oxygens_on_Hf": 0.65}}, "Si_O_Si_bridges": 42, "oxygens_on_one_Si": 11, "O_O_bonds": 0}, "structure_from_the_learned_potentials": {"cell_angstrom": [10.5, 10.5, 30.0], "elements": "Si Si O O Si O Si O Si Si O O O O O O Si O O Si O O Si O O O O O Si O O O O Si O O Si Si O O Si O Si Si O O Si Si O O O O O O Si O O O O O O O Si O O Si O Si Si O O Si O O O O O O Hf O Hf O O O Hf O O O O O O O Hf O O Hf O O O Hf O Hf Hf Hf Hf O Hf O Hf Hf O Hf O O O O O Hf O O Hf Hf O O Hf Hf O O O O O O O O O Hf Hf O O O Hf O Hf Hf O O O O O O B B B O B O Mo O O Mo O Mo O Mo O O O O O O", "tags": "01010000111000011101111001001111111001100001110001010110001110011110111022211112211121111122122211112122122121122121211221212111121112221121111211111111111111111111111111", "positions_angstrom": [[4.026, 0.804, 6.087], [8.282, 4.314, 12.994], [7.85, 9.579, 5.241], [7.565, 6.809, 10.046], [6.425, 9.243, 5.998], [7.815, 1.216, 8.455], [9.622, 6.257, 5.916], [5.628, 2.714, 8.734], [4.482, 7.593, 10.765], [2.658, 2.634, 10.523], [0.893, 5.558, 11.641], [0.784, 2.546, 5.396], [5.471, 4.987, 5.447], [0.204, 5.222, 5.216], [9.85, 6.064, 7.535], [5.159, 7.523, 9.271], [7.033, 2.516, 7.971], [1.87, 9.944, 9.471], [6.724, 6.075, 7.508], [6.354, 6.424, 9.026], [10.289, 4.361, 9.58], [3.545, 3.906, 10.093], [0.206, 4.172, 11.134], [9.876, 7.841, 5.569], [8.093, 5.905, 5.406], [3.785, 9.035, 11.008], [2.8, 4.302, 5.335], [1.184, 4.244, 7.409], [7.225, 7.015, 11.644], [7.18, 3.106, 12.975], [1.452, 6.322, 9.158], [2.201, 2.005, 9.132], [3.544, 1.63, 18.361], [4.723, 4.042, 9.017], [5.771, 5.057, 9.667], [3.598, 0.368, 7.62], [8.024, 10.09, 8.364], [1.74, 6.591, 10.738], [5.637, 7.273, 11.838], [4.524, 2.376, 5.931], [1.084, 0.961, 5.699], [5.212, 10.276, 5.614], [9.383, 9.387, 5.811], [6.84, 1.519, 13.025], [9.379, 3.82, 11.917], [3.686, 1.63, 11.288], [1.238, 4.073, 5.797], [2.177, 0.593, 8.409], [4.113, 4.438, 7.588], [7.396, 0.63, 11.776], [6.049, 7.687, 5.6], [3.329, 6.478, 10.965], [2.629, 0.649, 5.218], [8.331, 9.633, 9.873], [3.034, 3.705, 14.408], [6.734, 9.429, 7.601], [9.28, 9.691, 7.416], [1.032, 0.646, 7.287], [7.568, 3.454, 6.904], [1.315, 3.005, 11.322], [9.755, 10.093, 12.206], [10.432, 10.447, 5.118], [4.257, 4.004, 6.03], [5.217, 1.365, 13.072], [7.647, 5.726, 12.5], [8.319, 9.824, 11.486], [6.755, 2.599, 16.72], [0.467, 5.274, 8.429], [2.203, 9.413, 10.956], [7.917, 8.395, 12.127], [1.298, 8.082, 11.158], [6.55, 6.152, 5.914], [5.462, 9.743, 24.07], [7.928, 8.324, 22.728], [2.912, 9.866, 24.184], [9.836, 3.765, 17.084], [3.667, 2.826, 15.667], [0.206, 1.204, 22.167], [4.799, 2.642, 17.287], [10.435, 9.894, 24.227], [9.764, 1.32, 23.874], [1.224, 9.98, 20.542], [0.149, 8.155, 22.105], [1.792, 4.433, 16.941], [9.531, 4.657, 23.741], [6.608, 9.81, 20.315], [7.418, 0.825, 14.35], [2.304, 10.212, 16.714], [5.317, 5.047, 21.982], [0.297, 4.731, 22.166], [3.023, 6.524, 24.111], [7.952, 4.472, 22.557], [7.172, 0.58, 16.234], [0.527, 2.983, 24.02], [8.397, 6.349, 24.202], [6.683, 9.928, 22.501], [0.135, 9.966, 14.984], [5.323, 6.798, 16.094], [5.415, 8.181, 21.916], [0.248, 0.025, 17.068], [5.492, 1.268, 22.265], [3.744, 1.567, 20.268], [4.167, 8.206, 23.622], [1.857, 2.979, 22.495], [8.339, 2.82, 17.994], [2.68, 8.233, 22.208], [1.568, 9.93, 22.577], [3.979, 6.576, 19.88], [4.219, 1.02, 23.875], [10.412, 1.099, 20.087], [1.625, 6.907, 20.243], [9.589, 7.999, 23.779], [0.337, 6.409, 24.083], [3.899, 10.096, 20.235], [2.757, 4.771, 22.267], [0.84, 1.614, 18.155], [5.744, 1.71, 24.882], [0.143, 4.724, 15.498], [8.066, 6.726, 17.353], [8.614, 2.929, 24.583], [6.893, 6.298, 22.684], [0.918, 3.677, 18.638], [8.002, 0.839, 23.153], [1.813, 2.502, 20.404], [4.286, 4.907, 23.776], [0.289, 8.395, 19.728], [8.889, 7.767, 19.835], [0.513, 8.326, 17.634], [8.489, 0.624, 20.622], [3.443, 2.984, 23.945], [7.238, 0.945, 18.607], [7.352, 4.439, 18.794], [9.055, 1.127, 16.715], [5.515, 6.736, 24.058], [2.697, 1.115, 22.353], [1.65, 6.434, 22.513], [5.538, 4.956, 19.857], [7.279, 5.979, 20.671], [5.975, 4.262, 24.562], [3.546, 5.21, 14.742], [3.445, 5.595, 16.638], [9.916, 10.067, 18.823], [4.959, 8.535, 19.934], [6.804, 2.777, 23.643], [5.167, 8.908, 17.862], [10.288, 1.818, 13.598], [2.428, 4.877, 19.355], [9.95, 5.463, 19.047], [8.992, 4.575, 14.413], [9.648, 2.9, 19.575], [2.667, 6.111, 19.79], [4.194, 2.043, 12.482], [1.183, 7.39, 16.843], [4.758, 4.628, 17.813], [7.471, 0.293, 19.791], [7.305, 9.032, 16.265], [8.349, 6.194, 19.087], [1.791, 10.454, 12.102], [2.513, 7.245, 17.129], [6.329, 7.765, 17.107], [3.892, 9.257, 14.656], [0.465, 0.305, 13.43], [5.07, 0.716, 16.232], [3.435, 0.173, 15.434], [5.114, 3.02, 19.934], [2.256, 0.972, 14.328], [6.252, 7.007, 18.877], [0.53, 6.638, 15.917], [1.424, 3.781, 14.341], [3.675, 3.179, 13.027]]}, "structure_after_r2SCAN": {"cell_angstrom": [10.5, 10.5, 30.0], "elements": "Si Si O O Si O Si O Si Si O O O O O O Si O O Si O O Si O O O O O Si O O O O Si O O Si Si O O Si O Si Si O O Si Si O O O O O O Si O O O O O O O Si O O Si O Si Si O O Si O O O O O O Hf O Hf O O O Hf O O O O O O O Hf O O Hf O O O Hf O Hf Hf Hf Hf O Hf O Hf Hf O Hf O O O O O Hf O O Hf Hf O O Hf Hf O O O O O O O O O Hf Hf O O O Hf O Hf Hf O O O O O O B B B O B O Mo O O Mo O Mo O Mo O O O O O O", "tags": "01010000111000011101111001001111111001100001110001010110001110011110111022211112211121111122122211112122122121122121211221212111121112221121111211111111111111111111111111", "positions_angstrom": [[4.026, 0.804, 6.087], [8.289, 4.332, 13.032], [7.85, 9.579, 5.241], [7.55, 6.812, 10.051], [6.425, 9.243, 5.998], [7.815, 1.216, 8.455], [9.622, 6.257, 5.916], [5.628, 2.714, 8.734], [4.467, 7.59, 10.771], [2.65, 2.652, 10.549], [0.873, 5.584, 11.651], [0.784, 2.546, 5.396], [5.471, 4.987, 5.447], [0.204, 5.222, 5.216], [9.85, 6.064, 7.535], [5.145, 7.523, 9.278], [7.04, 2.522, 7.978], [1.883, 9.946, 9.484], [6.724, 6.075, 7.508], [6.344, 6.424, 9.024], [10.29, 4.369, 9.591], [3.545, 3.906, 10.093], [0.197, 4.193, 11.149], [9.876, 7.841, 5.569], [8.093, 5.905, 5.406], [3.774, 9.032, 11.043], [2.8, 4.302, 5.335], [1.184, 4.244, 7.409], [7.207, 7.011, 11.648], [7.202, 3.111, 13.011], [1.444, 6.326, 9.162], [2.207, 1.984, 9.174], [3.597, 1.647, 18.497], [4.721, 4.038, 9.013], [5.762, 5.058, 9.667], [3.598, 0.368, 7.62], [8.024, 10.09, 8.364], [1.72, 6.607, 10.739], [5.617, 7.249, 11.842], [4.524, 2.376, 5.931], [1.084, 0.961, 5.699], [5.212, 10.276, 5.614], [9.383, 9.387, 5.811], [6.823, 1.539, 13.057], [9.385, 3.835, 11.958], [3.646, 1.696, 11.408], [1.238, 4.073, 5.797], [2.177, 0.593, 8.409], [4.113, 4.438, 7.588], [7.336, 0.629, 11.805], [6.049, 7.687, 5.6], [3.307, 6.485, 10.964], [2.629, 0.649, 5.218], [8.338, 9.667, 9.893], [2.948, 3.916, 14.426], [6.734, 9.429, 7.601], [9.28, 9.691, 7.416], [1.032, 0.646, 7.287], [7.59, 3.468, 6.935], [1.31, 3.036, 11.343], [9.687, 10.105, 12.301], [10.432, 10.447, 5.118], [4.257, 4.004, 6.03], [5.206, 1.47, 13.158], [7.651, 5.735, 12.515], [8.281, 9.836, 11.508], [6.694, 2.49, 16.821], [0.467, 5.274, 8.429], [2.196, 9.417, 10.972], [7.87, 8.407, 12.133], [1.277, 8.097, 11.165], [6.55, 6.152, 5.914], [5.412, 9.702, 24.29], [7.877, 8.282, 22.947], [2.862, 9.825, 24.403], [9.714, 3.65, 17.196], [3.656, 3.226, 15.775], [0.146, 1.169, 22.384], [4.728, 2.607, 17.272], [10.385, 9.853, 24.446], [9.713, 1.279, 24.093], [1.158, 9.927, 20.767], [0.096, 8.099, 22.324], [1.66, 4.37, 17.088], [9.48, 4.616, 23.96], [6.531, 9.775, 20.514], [7.41, 0.819, 14.375], [2.231, 10.065, 16.905], [5.261, 5.044, 22.222], [0.241, 4.69, 22.387], [2.973, 6.483, 24.331], [7.901, 4.43, 22.776], [7.132, 0.541, 16.241], [0.477, 2.942, 24.24], [8.346, 6.308, 24.421], [6.633, 9.887, 22.72], [0.138, 9.98, 15.082], [5.269, 6.635, 16.34], [5.349, 8.144, 22.129], [0.183, -0.054, 17.266], [5.441, 1.226, 22.484], [3.635, 1.527, 20.423], [4.116, 8.165, 23.841], [1.806, 2.938, 22.714], [8.215, 2.771, 18.195], [2.629, 8.192, 22.427], [1.518, 9.888, 22.797], [3.905, 6.483, 20.069], [4.168, 0.979, 24.094], [10.346, 1.04, 20.297], [1.567, 6.86, 20.45], [9.538, 7.958, 23.998], [0.286, 6.368, 24.302], [3.836, 10.052, 20.409], [2.707, 4.73, 22.486], [0.788, 1.533, 18.314], [5.694, 1.669, 25.102], [0.051, 4.675, 15.657], [7.952, 6.725, 17.546], [8.564, 2.888, 24.802], [6.842, 6.257, 22.903], [0.812, 3.622, 18.771], [7.952, 0.798, 23.372], [1.719, 2.433, 20.588], [4.236, 4.866, 23.995], [0.231, 8.337, 19.954], [8.841, 7.686, 20.068], [0.472, 8.237, 17.87], [8.438, 0.542, 20.855], [3.392, 2.943, 24.164], [7.167, 0.969, 18.864], [7.23, 4.377, 18.958], [8.961, 0.97, 16.872], [5.465, 6.695, 24.278], [2.646, 1.074, 22.572], [1.6, 6.392, 22.733], [5.432, 4.88, 20.079], [7.216, 5.888, 20.873], [5.924, 4.221, 24.782], [3.305, 5.456, 14.777], [3.399, 5.469, 16.742], [9.858, 10.002, 19.033], [4.888, 8.484, 20.147], [6.754, 2.736, 23.862], [5.014, 8.803, 18.045], [10.438, 1.813, 13.652], [2.289, 4.819, 19.529], [9.812, 5.368, 19.173], [8.958, 4.582, 14.468], [9.559, 2.806, 19.718], [2.58, 6.043, 19.967], [4.164, 2.138, 12.589], [1.095, 7.272, 17.075], [4.661, 4.493, 18.045], [7.4, 0.271, 20.02], [7.124, 9.005, 16.391], [8.239, 6.161, 19.293], [1.763, 10.442, 12.139], [2.418, 7.049, 17.351], [6.232, 7.711, 17.291], [3.785, 8.856, 14.897], [0.46, 0.242, 13.493], [4.954, 0.67, 16.198], [3.382, -0.162, 15.589], [4.942, 3.029, 20.396], [2.391, 0.759, 14.444], [6.223, 7.031, 19.116], [0.391, 6.578, 16.139], [1.347, 3.817, 14.424], [3.651, 3.285, 13.13]]}, "run_times": ["melt and quench of 2 cells with the learned potential PET-MAD, 64 runs (170 atoms): 2,168 to 5,358 s each on 4 vCPUs (AMD EPYC, Intel Xeon).", "r²SCAN relaxation, 128 runs (170 atoms): 112 to 1,341 s each on 16 vCPUs (AMD EPYC, Intel Xeon).", "HSE06 single point, 4 runs (170 atoms): 652 to 922 s each on 16 vCPUs (AMD EPYC, Intel Xeon)."]}